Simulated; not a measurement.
{"formula": "HgTiMoO6", "space_group": "P3", "property": "refractive index and optical absorption", "method": {"name": "r²SCAN by independent particles, moved to HSE06's gap, without excitons, local fields, phonons or spin–orbit coupling", "program": "dft", "known_error": "In our tests on 54 crystals with direct gaps over 1.2 eV, it missed the refractive index measured below the gap by 3% on average, while Abbe numbers were about a quarter too high, and absorption near the edge was often only half the measured."}, "notes": ["If p, d or f levels of Hg form a band edge, spin–orbit coupling mixes them, which can brighten a weak or forbidden transition, though not one that parity forbids.", "The onsets share the error of HSE06's gap. In our tests on 25 oxides of early transition metals to which it gave 2 to 4 eV, HSE06 missed the measured gap, mostly an edge of absorption, by 0.4 eV on average, and was usually too wide.", "The remaining notes are on the crystal's structure and ground state.", "The gap in r²SCAN is typically 20 to 30% too narrow, by our tests."], "structure": {"cell": {"a": 5.155, "c": 4.876}, "sites": [["Hg", "1a", 0, 0, 0], ["Ti", "1b", "1/3", "2/3", 0.4232], ["Mo", "1c", "2/3", "1/3", 0.5235], ["O", "3d", 0.3698, 0.0038, 0.692], ["O", "3d", 0.382, 0.3721, 0.257]], "relaxed_in": "r²SCAN", "starting_structure": "a calculated one from the Alexandria database"}, "values": {"refractive_index_at_long_wavelengths": 2.38, "electronic_permittivity": 5.68, "refractive_index_at_589_nm": 2.51, "refractive_index_at_589_nm_by_polarisation": {"across c": 2.58, "along c": 2.35}, "birefringence_at_long_wavelengths": 0.212, "birefringence_at_589_nm": 0.231, "abbe_number": 15, "onset_of_direct_absorption_at_1_per_μm_eV": 3.42, "onset_above_band_gap_eV": 0.37, "onset_of_direct_absorption_at_10_per_μm_eV": 3.82, "direct_absorption_at_589_nm_per_μm": 0, "efficiency_of_an_ideal_solar_cell_0.5_μm_thick_by_direct_absorption_percent": 1.5}, "ground_state": {"method": "r²SCAN", "program": "dft", "energy_above_hull_meV_per_atom": 71, "magnetic_order": "none"}, "notes_on_the_results": {"notes": ["Every transition is moved up by 0.95 eV, which makes the least direct gap 3.30 eV, as in HSE06. The band gap in HSE06 is 3.05 eV, and without phonons nothing is absorbed between the two.", "The transition across r²SCAN's least direct gap, at M, is weak: its Kane energy 2|p|²/m is 0.03 eV, as a mean over polarisations (0.02 across c and 0.03 along c). The first transition at that point whose mean Kane energy is 1 eV or more lies 1.58 eV higher.", "The polarisations' onsets lie close together: their spread, from where one reaches 1 per μm to where all do, is 0.06 eV.", "Up to 10 eV, the mean ε₂, smoothed by 0.1 eV, has a peak of 8.9 at 5.2 eV.", "Sunlight (AM1.5G) offers 1.6 mA/cm² above the band gap of 3.05 eV, of which a film 500 nm thick on a mirror, with no reflection at its front, absorbs 0.6 by direct transitions. With only the radiative loss of a perfect absorber with that gap, a film's efficiency would be 1.5%.", "Spin–orbit coupling, which is left out, narrows the band gap by 0.07 eV, but hardly changes the least direct one."]}, "run_times": {"this_property": ["HSE06 single point with band energies (9 atoms, 96 k-points, bands at 2 k-points): 12 s on 16 vCPUs (AMD EPYC).", "r²SCAN single point with independent-particle optics (9 atoms, 150 k-points, 77 bands, k·p interpolation between the k-points): 38 s on 4 vCPUs (Intel Xeon).", "r²SCAN single point with independent-particle optics (9 atoms, 150 k-points, 1 k-point for the optics, 24 empty bands): 17 s on 4 vCPUs (Intel Xeon).", "Together these used 6.9 vCPU-minutes."]}}